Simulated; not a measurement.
{"formula": "Tl3IrF6", "space_group": "Immm", "property": "effective masses", "method": {"name": "r²SCAN without spin–orbit coupling or phonons, as the bare bands' conductivity masses, averaged over each edge's carriers at 300 K", "program": "The DFT code and BoltzTraP2 26.3.1"}, "notes": ["A carrier's mass is the harmonic mean over directions.", "The distance to the next band is the least at one k-point, among the states within 0.1 eV of the edge.", "Spin–orbit coupling on its heavy atoms can change the masses markedly.", "Coordinates of k are in the reciprocal axes of the conventional cell.", "The remaining notes are on the crystal's structure and ground state.", "In our tests on compounds of Rh, Ir, Pd, Pt or Au with oxygen or a halogen, the gap in r²SCAN was typically 30 to 50% narrower than HSE06's, which may itself be too wide.", "With spin–orbit coupling a gap in r²SCAN is usually too narrow, so it needn't be nearer the real one than the gap without."], "caution": "Some of these results are doubtful; see the notes after them.", "structure": {"cell": {"a": 5.967, "b": 7.095, "c": 9.29}, "sites": [["Tl", "2a", 0, 0, 0], ["Tl", "4j", 0.5, 0, 0.2895], ["Ir", "2c", 0.5, 0.5, 0], ["F", "4i", 0, 0, 0.2834], ["F", "8n", 0.246, 0.3131, 0]], "relaxed_in": "r²SCAN", "starting_structure": "a calculated one, made by putting other elements into a structure from the Materials Project or the Crystallography Open Database and relaxing it with the learned potential PET-OMat"}, "values": {"electron_mass_mₑ": 0.56, "electron_masses_by_direction_mₑ": {"along a": 0.51, "along b": 0.54, "along c": 0.65}, "electron_density_of_states_mass_mₑ": 1.4, "effective_density_of_conduction_states_at_300_K_per_cm3": 4.3e+19, "conduction_bottom_at": "near k = (0.69, 0.2, 0)", "distance_to_the_next_conduction_band_eV": 0.28, "hole_mass_mₑ": 19, "hole_masses_by_direction_mₑ": {"along a": 12, "along c": 19, "along b": 36}, "hole_density_of_states_mass_mₑ": 25, "effective_density_of_valence_states_at_300_K_per_cm3": 3.1e+21, "valence_top_at": "near k = (0.28, 0.01, 1)", "distance_to_the_next_valence_band_eV": 0.02}, "ground_state": {"method": "r²SCAN", "program": "dft", "energy_above_hull_meV_per_atom": 39, "magnetic_order": "none"}, "notes_on_the_results": {"notes": ["The valence band comes within 0.02 eV of its top at a point near k = (0.69, 0.2, 0) too."], "on_the_method": {"known_error": "We have no test on bands as narrow as its holes', whose masses depend strongly on the functional, and whose real carriers often hop as small polarons."}}, "run_times": {"this_property": ["r²SCAN single point with band energies, 3 runs (10 atoms, 48 k-points): from 6 s (bands at 54 k-points) to 15 s (bands at 72 k-points) on 4 vCPUs, summing to 32 s.", "r²SCAN single point with band energies, 4 runs (10 atoms, 48 k-points): from 8 s (bands at 244 k-points) to 13 s (bands at 320 k-points) on 16 vCPUs, summing to 42 s.", "BoltzTraP2, band interpolation and Boltzmann transport (10 atoms, 5 bands, 585 irreducible k-points): 22 s on 4 vCPUs (AMD EPYC).", "Together these used 15 vCPU-minutes."]}}